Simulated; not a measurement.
{"formula": "VRu", "space_group": "Pm-3m", "property": "phonon spectrum", "method": {"name": "harmonic phonons by finite displacements in r²SCAN", "program": "The DFT code for the forces and phonopy 4.13 for the interpolation, with our own scripts for the force constants and sums", "known_error": "In our tests on crystals that r²SCAN makes magnetic metals, the highest optical frequency at Γ, without any longitudinal shift, was typically 4% from the measured one and at worst 19% (12 crystals), but it gave a stable ferromagnet (hcp Co) a large imaginary mode in two programs."}, "notes": ["The force constants are from frozen waves at 10 distinct wavevectors, on a superlattice that is at least 11 Å across.", "The electrons are smeared by 0.15 eV, which weakens any anomaly that comes from the Fermi surface.", "The sums over the modes are given whether or not the crystal survives to each temperature, and leave out anharmonicity, thermal expansion, the electrons' part and the spins' part.", "The k-points can move a metal's low modes far: in our tests a denser mesh raised one by half in one metal, and made a large imaginary one real in another.", "The spectrum is that of this magnetic state, and weak moments that the real metal lacks could hide an instability.", "An instability that the Fermi surface causes between the calculated wavevectors could be missed, as could a weak one to a uniform strain.", "The Debye temperature is that of a Debye spectrum with the same mean frequency, and can lie far from the usual one, which rests on the sound waves.", "The dispersion's lines are in the reciprocal axes of the conventional cell, and run from Γ up to the wave that doubles the primitive cell. A point with * is interpolated, which is least sure for the lowest branches, and can make a real mode imaginary.", "The remaining notes are on the crystal's structure and ground state.", "A real form can lie above another if it is made at high pressure or temperature. DFT can also misrank two forms, as r²SCAN puts rutile above anatase, and hcp Co above bcc.", "r²SCAN can give a metal moments that are too large, or that the real one lacks, and can choose the wrong order."], "values": {"has_imaginary_modes": false, "highest_frequency_cm-1": 313, "optical_frequencies_at_gamma_cm-1": [151, 151, 151], "frequencies_at_zone_boundary_cm-1": {"M": [115, 115, 123, 165, 270, 270], "X": [125, 125, 142, 192, 192, 313], "R": [206, 206, 206, 250, 250, 250]}, "dispersion_cm-1": {"(ζ, 0, 0)": {"ζ = 0": [0, 0, 0, 151, 151, 151], "ζ = 1/8*": [47, 47, 78, 160, 160, 171], "ζ = 1/4": [88, 88, 123, 177, 177, 229], "ζ = 3/8*": [115, 115, 138, 188, 188, 289], "ζ = 1/2": [125, 125, 142, 192, 192, 313]}, "(ζ, ζ, 0)": {"ζ = 0": [0, 0, 0, 151, 151, 151], "ζ = 1/8*": [49, 66, 103, 165, 176, 178], "ζ = 1/4": [65, 110, 120, 169, 220, 237], "ζ = 3/8*": [95, 114, 123, 162, 256, 266], "ζ = 1/2": [115, 115, 123, 165, 270, 270]}, "(ζ, ζ, ζ)": {"ζ = 0": [0, 0, 0, 151, 151, 151], "ζ = 1/8*": [62, 62, 108, 181, 183, 183], "ζ = 1/4": [69, 109, 109, 226, 231, 231], "ζ = 3/8*": [149, 174, 174, 247, 253, 253], "ζ = 1/2": [206, 206, 206, 250, 250, 250]}}, "density_of_states": {"bin_width_cm-1": 20, "percent_of_modes": [0, 0, 1, 7, 7, 14, 13, 5, 9, 9, 7, 8, 9, 10, 2, 0]}, "mean_frequency_cm-1": 170, "mean_frequency_by_element_cm-1": {"V": 203, "Ru": 138}, "debye_temperature_of_the_mean_frequency_K": 327, "widest_gap_cm-1": 0, "zero_point_energy_meV_per_atom": 31.7, "vibrational_free_energy_meV_per_atom": {"50 K": 31, "100 K": 28, "200 K": 10, "298 K": -19, "600 K": -151, "1000 K": -384}, "vibrational_entropy_J_per_K_mol_atoms": {"50 K": 2.8, "100 K": 10.4, "200 K": 23.7, "298 K": 32.7, "600 K": 49.6, "1000 K": 62.2}, "isochoric_heat_capacity_J_per_K_mol_atoms": {"50 K": 6.6, "100 K": 15.5, "200 K": 21.8, "298 K": 23.4, "600 K": 24.6, "1000 K": 24.8}, "isochoric_specific_heat_at_298_K_J_per_g_K": 0.308, "mean_on_site_force_constant_N_per_m": {"V": 134, "Ru": 130}, "rms_displacement_along_one_axis_at_298_K_Å": {"V": 0.078, "Ru": 0.076}, "rms_displacement_along_one_axis_at_0_K_Å": {"V": 0.044, "Ru": 0.037}}, "structure": {"cell": {"a": 2.996}, "sites": [["V", "1a", 0, 0, 0], ["Ru", "1b", 0.5, 0.5, 0.5]], "relaxed_in": "r²SCAN", "starting_structure": "a measured one from the Crystallography Open Database"}, "ground_state": {"method": "r²SCAN", "program": "dft", "energy_above_hull_meV_per_atom": 17, "magnetic_order": "ferromagnetic"}, "notes_on_the_results": {"notes": ["The zone's boundary is listed only where a wave doubles the cell. The softest mode there has 73% of its kinetic energy on Ru and 27% on V. Ru moves furthest.", "The spectrum has no gap wider than 6 cm⁻¹.", "The forces are those of its calculated ferromagnetic order at 0 K.", "The remaining notes are on the crystal's structure and ground state.", "The crystal's relaxation began in space group P4/mmm with 2 atoms in the primitive cell, and ended within 0.03 Å of the higher symmetry of space group Pm-3m.", "Another structure of this formula, one from OQMD in space group Pmma, lies 6 meV per atom below the crystal."]}, "run_times": {"this_property": ["r²SCAN single point (2 atoms, 8,192 k-points, spin-polarised): 18 s on 4 vCPUs (AMD EPYC).", "r²SCAN single point, 11 runs (spin-polarised): from 43 s (4 atoms, 4,096 k-points) to 4.7 min (8 atoms, 2,048 k-points) on 16 vCPUs, summing to 22 min.", "phonopy, phonon spectrum and thermal properties from given force constants (2 atoms): 2 s on 4 vCPUs (AMD EPYC).", "phonopy, phonon density of states from given force constants (2 atoms): 2 s on 4 vCPUs (AMD EPYC).", "phonopy, phonon dispersion from given force constants (2 atoms): 2 s on 4 vCPUs (AMD EPYC).", "Together these used 6.0 vCPU-hours."]}}